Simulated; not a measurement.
{"formula": "ZnInON", "space_group": "Pca2_1", "property": "large polarons", "method": {"name": "r²SCAN, by Fröhlich's model and Feynman's solution of it, from the band masses, the Born charges and the vibrations at Γ", "program": "dft", "known_error": "In our tests on six simple semiconductors and halides, the electrons' coupling lay within 20% of the value that follows from measurements in five (listed by Devreese, arXiv:cond-mat/0004497) and was half of it in CuCl (whose measured phonon we took from memory), and holes, edges of d or f bands and compounds of Pb, Bi or Po weren't tested."}, "notes": ["Spin–orbit coupling is left out. Where an edge is made of the levels of In, other than s levels, it can change that carrier's mass severalfold, and the other values change with the mass.", "Masses are in electron masses, at the polar phonons' energy from each band edge, and α is the Fröhlich coupling. The model leaves out short-range forces, which can trap a carrier whatever its α.", "The remaining notes are on the crystal's structure and ground state.", "The gap of an oxide of Zn, Cd, In or tetravalent Sn in r²SCAN is often half the real one."], "caution": "Some of these results are doubtful; see the notes after them.", "structure": {"cell": {"a": 5.875, "b": 6.817, "c": 5.464}, "sites": [["Zn", "4a", 0.0842, 0.1222, 0], ["In", "4a", 0.0801, 0.6324, 0.0019], ["O", "4a", 0.0925, 0.1096, 0.6263], ["N", "4a", 0.0721, 0.6387, 0.6116]], "relaxed_in": "r²SCAN", "starting_structure": "a calculated one from the Open Quantum Materials Database"}, "values": {"electron_frohlich_coupling": 0.279, "electron_polaron_binding_meV": 19, "electron_polaron_mass_m_e": 0.098, "hole_frohlich_coupling": 1.22, "hole_polaron_binding_meV": 83, "hole_polaron_mass_m_e": 2.9, "mean_longitudinal_polar_phonon_meV": 66}, "ground_state": {"method": "r²SCAN", "program": "dft", "energy_above_hull_meV_per_atom": 33, "magnetic_order": "none"}, "notes_on_the_results": {"notes": ["ε∞ is 6.76 and ε₀ is 12.3, and 1/ε∞ − 1/ε₀, as a mean over directions, is 0.0666. The longitudinal polar modes that screen most lie between 53 and 75 meV.", "Electrons, at Γ: the conductivity mass is 0.094, and α uses ⟨√m⟩² = 0.085. Summed over the polar modes, α is 0.28, and with a mean phonon of 66 meV the length √(ħ/2mω) is 25.9 Å. The polaron is bound by 18.6 meV, and its mass is 0.098.", "Holes, at Γ: the conductivity mass is 2.2, and α uses ⟨√m⟩² = 1.6, over 2 bands. Summed over the polar modes, α is 1.22, and with a mean phonon of 67 meV the length √(ħ/2mω) is 5.9 Å. That is only a few atomic spacings, so the model's values are rough. The polaron is bound by 82.8 meV, and its mass is 2.9. With the band's anisotropy, the coupling adds to the polaron's mass, to first order, as α = 1.45 would in a round band. By direction and band, the masses run from about 0.090 to 6.5 or more, so one mass stands for them only roughly.", "Each band within 0.12 eV of an edge is calculated out to 0.4 Å⁻¹ from it, and interpolated smoothly between the calculated directions. The conductivity mass is from the carriers' mean squared speed in those bands, by Boltzmann's weights. Their kT is set to two fifths of the phonons' energy, so that a parabolic band's current would be carried at that energy.", "For the coupling and the range of masses, a band is taken as a parabola in each direction, which understates α and the polaron's mass where it flattens further out. Where it doesn't reach the phonons' energy, the parabola is fitted where it comes nearest to that, and is rough. In the coupling, a split-off band counts by its Boltzmann factor at 300 K, or is left out if it's over 0.04 eV away and flat in some direction. A polaron's mass is the conductivity mass times the factor that Feynman's whole solution gives for the ellipsoid that best fits its band.", "With so narrow a calculated gap, ε∞ and a light band's mass can be far off, and the polarons' values with them."]}, "run_times": {"this_property": ["r²SCAN DFPT Γ-point phonons, permittivity and Born charges with their ground state (16 atoms, 200 k-points, further k-points of its own for the field's response): 2.8 min on 16 vCPUs (AMD EPYC).", "r²SCAN single point with band energies (16 atoms, 120 k-points, bands at 56 k-points): 11 s on 16 vCPUs (AMD EPYC).", "Together these used 48 vCPU-minutes."]}}